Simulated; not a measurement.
{"formula": "Sc3ZrCo", "space_group": "C2/m", "property": "orbital make-up of the electronic states", "method": {"name": "r²SCAN, with Löwdin's projections of the states", "program": "our DFT code", "known_error": "In our tests on 61 crystals, our DFT code and VASP agreed within 0.05 eV on a centre and 1 point on a share nine times in ten, but another choice of orbitals often changes a share by 10 to 60% of itself, and typically moves a centre by 0.1 eV, or by 0.3 for an early metal's d and 0.7 for a metal's p."}, "notes": ["Our DFT code projects the states on free atoms' orbitals, made orthogonal by Löwdin's method, and our own script averages over energy, so counts and shares are approximate.", "A shell's centre is the mean energy of the middle 80% of its filled states, over all its element's atoms, and its marks are the means around their 10% and 90% points. Its count includes its share of the bonds, so a formally empty shell has one too.", "Energies are from the Fermi level, and states are counted down to −12 eV, or −17 for Sc 3d and Zr 4d. A shell may have gaps between its marks, so its centre is a mean and needn't be a level. Weight in a distant band can pull a mark far out, and the centre too.", "Densities of states are of both spins, and are converged to about 5%, except beside narrow peaks and in dips. Those at the Fermi level are averaged over about 0.1 eV, so beside a steep edge they take in its tail.", "The rest of the states lies in shells that aren't named, such as most elements' outer s, or in no orbital, as between the atoms. Most metals' empty p shells aren't projected on, so their neighbours' counts and shares take in part of that weight.", "The d shell of Sc is wide enough to take in part of the neighbours' states, so its weight in the filled states and at the Fermi level can be too high.", "The remaining notes are on the crystal's structure and ground state.", "r²SCAN puts the magnetic metals Cr, Fe and Co too low in energy beside many of their compounds, so one that has been made can seem unstable, most of all where that element is among its competing phases.", "r²SCAN can give a metal moments that are too large, or that the real one lacks, and can choose the wrong order."], "values": {"filled_shells": {"Sc 3d": {"electrons_per_atom": 1.9, "centre_eV": -1.32, "lower_mark_eV": -2.8, "upper_mark_eV": -0.3}, "Zr 4d": {"electrons_per_atom": 3.3, "centre_eV": -1.03, "lower_mark_eV": -2.3, "upper_mark_eV": -0.2}, "Co 3d": {"electrons_per_atom": 7.9, "centre_eV": -2.04, "lower_mark_eV": -3.0, "upper_mark_eV": -1.1}}, "states_at_the_fermi_level_per_eV_per_atom": 0.95, "mean_states_per_eV_per_atom_in_ranges_from_the_fermi_level": {"−1.5 to 0 eV": 1.24, "−0.3 to 0 eV": 0.89, "0 to 0.3 eV": 0.92, "0 to 1.5 eV": 1.11}, "shares_at_the_fermi_level_percent": {"Sc 3d": 49, "Zr 4d": 30, "Co 3d": 5, "the rest": 16}, "states_at_the_fermi_level_per_eV_per_atom_of_its_element": {"Sc 3d": 0.78, "Zr 4d": 1.41, "Co 3d": 0.22}}, "structure": {"cell": {"a": 17.247, "b": 3.245, "c": 7.628, "beta": 103.31}, "sites": [["Sc", "4i", 0.0035, 0, 0.1974], ["Sc", "4i", 0.1788, 0, 0.8848], ["Sc", "4i", 0.1952, 0, 0.311], ["Zr", "4i", 0.4084, 0, 0.4517], ["Co", "4i", 0.3987, 0, 0.9414]], "relaxed_in": "r²SCAN", "starting_structure": "a calculated one from the Alexandria database"}, "ground_state": {"method": "r²SCAN", "program": "our DFT code", "energy_above_hull_meV_per_atom": 61, "magnetic_order": "ferrimagnetic"}, "notes_on_the_results": {"notes": ["Within 1.5 eV of the Fermi level the density of states, per eV and atom and averaged over about 0.1 eV, is highest (1.73) at −1.30 eV. It stays above half of that from −2.98 to −0.23 eV, which reaches beyond those 1.5 eV. Within 1.5 eV of the Fermi level it is lowest (0.85) at −0.20 eV."]}, "run_times": {"this_property": ["Our DFT code, r²SCAN single point with density of states (10 atoms, 605 k-points, 3,969-point k-mesh for the density of states, spin-polarised): 9.3 min on 16 vCPUs (AMD EPYC)."]}}